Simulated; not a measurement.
{"subject": "a clean grain boundary", "material": "Ir (fcc)", "boundary": "Σ31 (7-32)[11-2] symmetric tilt boundary", "method": "Plane-wave PAW DFT in our DFT code, at 0 K, without vibrations or spin–orbit coupling. The cell is a periodic bicrystal of 98 atoms, with two equivalent boundaries about 12 Å apart. r²SCAN relaxed its atoms (to 0.01 eV/Å, from a shaken start in place of the program's test for saddles) and its third vector, with the other two held at r²SCAN's bulk lattice. The boundary's energy is the bicrystal's excess over the perfect crystal, on the same k-points in the plane. The work of separation is the energy to part one boundary into two faces in the same repeat, so it has no plastic work and no larger reconstruction. The faces are as the cut leaves them, and may keep part of the boundary. r²SCAN relaxed the faces on a coarser mesh, and their energy is on the bicrystal's. The values in PBEsol and RPBE are single points on r²SCAN's structures, scaled evenly to each method's own bulk volume. The bicrystal's mesh has 60 k-points, a Gaussian smearing of 0.15 eV is extrapolated to none, and the smooth cutoff's middle is 570 eV in r²SCAN, 450 eV in PBEsol and 450 eV in RPBE. The search for lower electronic states was on for these energies.", "search": "Potentials only proposed the structures. 695 trials, many with annealing, varied the grains' slide and the boundary's number of atoms, in repeats of up to 2 coincidence cells. Most ran on the learned potential NEP89, and the learned potential PET-MAD ranked the best. The first two searches, which were independent, ended on the same energy. r²SCAN relaxed 5 candidates, and this is the lowest that ended soundly, or the simplest within 0.003 J/m² plus 0.7% of it. The cut is the weakest that the potential found among 93 flat and wavy ones, with the two weakest compared in r²SCAN.", "lab_check": "This sort missed its lab check, of clean boundaries in metals. The median of three of our higher-energy boundaries stood for a polycrystal. The energies were measured hot, and ours are at 0 K. Works of separation are unchecked.", "our_tests": "These are of samples from all our crystals. Of 62 boundaries searched again, about three times as long and from other seeds, 4 fell by 3 to 5% in energy and no other by over 1%. In 30, grains 1.7 times as thick changed the energy by 1.3% on average (at most 6.5%), and the excess volume by 0.03 Å (10% of its mean). Relaxing 13 again, with no symmetry and the program's own tolerances and test for saddles, left 12 within 0.5%, while one grain of the other transformed. On six, VASP's r²SCAN was within 3% of our DFT code's in the work of separation, and in the energy within 4%, or 0.003 J/m² for a twin of 0.02.", "geometry": {"relation": "The upper grain is the lower one turned by 180° about the boundary's normal.", "disorientation_deg": 52.2, "lower_grain's_directions": {"x": "[11-2]", "y": "[285]"}, "r²SCAN_lattice_constants_A": [3.845, 3.845, 3.845], "in_series": ["symmetric tilt about [11-2], at 52.2° (the tilt angle, which is 0° on (1-10))"]}, "boundary_energy_J_m2": {"r²SCAN": 1.706, "PBEsol": 1.839, "RPBE": 1.555}, "work_of_separation_J_m2": {"r²SCAN": 4.66, "PBEsol": 4.96, "RPBE": 3.78}, "agreement": "The methods agree on the sign of the boundary's energy, and span 17% of r²SCAN's value. The methods agree on the sign of the work of separation, and span 25% of r²SCAN's value.", "r²SCAN_form": {"about": "A bond joins atoms within 3.28 Å. An atom is disturbed if its nearest shells, of twelve or more atoms, lie, as a root mean square, over a tenth of the shortest bond from their places in either grain. A hole's radius is the distance from its middle to the nearest nucleus. Counts are for one boundary.", "excess_volume_A3_per_A2": 0.26, "repeat_in_coincidence_cells": 1, "repeat's_area_A2": 58.2, "the_boundary's_plane_is": "a mirror", "disturbed_atoms_per_nm2": 34.4, "net_bonds_missing_per_nm2": 15.5, "bonds_cut_in_separation_per_nm2": 46.4, "shortest_distances_A": {"bicrystal": {"Ir–Ir": 2.44}, "bulk": {"Ir–Ir": 2.72}}, "roomiest_hole's_radius_A": {"bicrystal": 2.25, "bulk": 1.92}}, "r²SCAN_sites": {"about": "The 12 most disturbed of the boundary's unlike sites, and then the bulk's.", "columns": ["element", "height_over_the_boundary_A", "in_each_repeat", "bonds", "shortest_bond_A", "mean_bond_A", "voronoi_volume_A3", "bader_charge_e"], "rows": [["Ir", 0.0, 1, 10, 2.44, 2.68, 14.3, -0.08], ["Ir", 0.0, 1, 11, 2.5, 2.78, 16.0, 0.03], ["Ir", 0.0, 1, 11, 2.44, 2.84, 16.1, 0.01], ["Ir", 0.0, 1, 12, 2.64, 2.73, 14.6, -0.03], ["Ir", 0.0, 1, 12, 2.62, 2.79, 15.7, -0.02], ["Ir", 0.0, 1, 12, 2.7, 2.74, 14.9, -0.03], ["Ir", 1.69, 2, 10, 2.64, 2.72, 15.7, 0.0], ["Ir", 1.25, 2, 11, 2.49, 2.67, 13.9, -0.02], ["Ir", 1.41, 2, 11, 2.56, 2.72, 15.0, 0.0], ["Ir", 2.1, 2, 11, 2.62, 2.67, 14.1, -0.01], ["Ir", 1.3, 2, 11, 2.6, 2.7, 14.6, 0.01], ["Ir", 2.88, 2, 12, 2.65, 2.79, 15.3, 0.0], ["Ir", "bulk", null, 12, 2.72, 2.72, 14.2, 0.0]]}, "r²SCAN_other_forms": [{"repeat_in_coincidence_cells": 1, "boundary_energy_J_m2": 1.709, "excess_volume_A3_per_A2": 0.32}, {"repeat_in_coincidence_cells": 1, "boundary_energy_J_m2": 1.776, "excess_volume_A3_per_A2": 0.29}], "r²SCAN_structure": {"about": "The relaxed bicrystal, in Cartesian Å. One boundary lies at z = 12.22, and the other at about 0.", "cell": [[4.709, 0.0, 0.0], [-1.57, 12.36, 0.0], [0.0, 0.0, 24.447]], "atoms": ["Ir 1.56 8.33 0.00", "Ir 1.69 5.67 0.00", "Ir 2.41 3.07 0.00", "Ir 3.23 0.49 0.00", "Ir 2.74 10.46 0.00", "Ir -0.82 7.42 0.00", "Ir 3.94 5.00 1.25", "Ir 0.03 2.42 1.30", "Ir -0.72 12.21 1.41", "Ir -0.07 9.54 1.69", "Ir 0.76 6.99 2.10", "Ir 1.60 4.35 2.30", "Ir 2.39 1.78 2.38", "Ir 1.60 11.55 2.49", "Ir 2.33 8.98 2.88", "Ir 3.12 6.40 3.27", "Ir 3.96 3.75 3.52", "Ir 0.01 1.16 3.65", "Ir -0.78 10.98 3.83", "Ir -0.04 8.41 4.17", "Ir 0.79 5.77 4.46", "Ir 1.59 3.14 4.68", "Ir 2.36 0.59 4.88", "Ir 1.56 10.40 5.08", "Ir 2.33 7.82 5.37", "Ir 3.15 5.15 5.66", "Ir 3.94 2.54 5.91", "Ir 0.00 0.00 6.11", "Ir -0.80 9.82 6.32", "Ir -0.01 7.21 6.56", "Ir 0.81 4.54 6.86", "Ir 1.58 1.96 7.15", "Ir 0.78 11.77 7.34", "Ir 1.55 9.22 7.55", "Ir 2.35 6.59 7.76", "Ir 3.17 3.95 8.05", "Ir 3.92 1.38 8.39", "Ir 3.13 11.20 8.58", "Ir -0.82 8.61 8.71", "Ir 0.02 5.96 8.95", "Ir 0.81 3.38 9.35", "Ir 1.54 0.81 9.74", "Ir 0.75 10.58 9.84", "Ir 1.54 8.01 9.93", "Ir 2.38 5.37 10.13", "Ir 3.21 2.82 10.53", "Ir 3.86 0.15 10.82", "Ir 3.10 9.94 10.92", "Ir -0.80 7.36 10.98", "Ir 1.58 4.03 12.22", "Ir 1.45 6.69 12.22", "Ir 0.73 9.29 12.22", "Ir -0.09 11.87 12.22", "Ir 0.40 1.90 12.22", "Ir 3.96 4.94 12.22", "Ir -0.80 7.36 13.47", "Ir 3.10 9.94 13.52", "Ir 3.86 0.15 13.63", "Ir 3.21 2.82 13.91", "Ir 2.38 5.37 14.32", "Ir 1.54 8.01 14.52", "Ir 0.75 10.58 14.61", "Ir 1.54 0.81 14.71", "Ir 0.81 3.38 15.10", "Ir 0.02 5.96 15.50", "Ir -0.82 8.61 15.74", "Ir 3.13 11.20 15.87", "Ir 3.92 1.38 16.06", "Ir 3.17 3.95 16.39", "Ir 2.35 6.59 16.69", "Ir 1.55 9.22 16.90", "Ir 0.78 11.77 17.11", "Ir 1.58 1.96 17.30", "Ir 0.81 4.54 17.59", "Ir -0.01 7.21 17.89", "Ir -0.80 9.82 18.13", "Ir 0.00 0.00 18.34", "Ir 3.94 2.54 18.54", "Ir 3.15 5.15 18.78", "Ir 2.33 7.82 19.08", "Ir 1.56 10.40 19.37", "Ir 2.36 0.59 19.56", "Ir 1.59 3.14 19.77", "Ir 0.79 5.77 19.99", "Ir -0.04 8.41 20.28", "Ir -0.78 10.98 20.61", "Ir 0.01 1.16 20.80", "Ir 3.96 3.75 20.93", "Ir 3.12 6.40 21.17", "Ir 2.33 8.98 21.57", "Ir 1.60 11.55 21.96", "Ir 2.39 1.78 22.06", "Ir 1.60 4.35 22.15", "Ir 0.76 6.99 22.35", "Ir -0.07 9.54 22.76", "Ir -0.72 12.21 23.04", "Ir 0.03 2.42 23.15", "Ir 3.94 5.00 23.20"]}, "run_times": ["search for the boundary's low forms, on the learned potential NEP89 (in LAMMPS) and the learned potential PET-MAD, 2 runs: 403 to 447 s each on 16 vCPUs (AMD EPYC).", "r²SCAN relaxation of the bulk, in our DFT code (1 atoms): 14 s on 16 vCPUs (AMD EPYC).", "r²SCAN relaxation of one form of the boundary, with single points of it and of the perfect crystal, in our DFT code, 4 runs (94 to 98 atoms): 714 to 1,036 s each on 16 vCPUs (AMD EPYC).", "r²SCAN relaxation of one form of the boundary, with single points of it and of the perfect crystal, in our DFT code (186 atoms): 1,453 s on 32 vCPUs (AMD EPYC).", "r²SCAN single points of the bicrystal and the perfect crystal, in our DFT code, in which at least one calculation stopped for want of memory, 3 runs: 2,039 to 2,220 s each on 16 vCPUs (AMD EPYC, Intel Xeon).", "r²SCAN single points of the bicrystal and the perfect crystal, in our DFT code, 3 runs (96 to 98 atoms): 1,434 to 1,959 s each on 32 vCPUs (AMD EPYC).", "search for the weakest cut, on the learned potential PET-MAD (98 atoms): 145 s on 16 vCPUs (AMD EPYC).", "r²SCAN relaxation and single point of the cleaved cell, in our DFT code, 2 runs (98 atoms): 2,000 to 2,031 s each on 32 vCPUs (AMD EPYC).", "PBEsol relaxation of the bulk, in our DFT code (1 atoms): 16 s on 16 vCPUs (AMD EPYC).", "PBEsol single points of the bicrystal and the perfect crystal, in our DFT code (98 atoms): 590 s on 16 vCPUs (AMD EPYC).", "PBEsol single point of the cleaved cell, in our DFT code (98 atoms): 537 s on 32 vCPUs (Intel Xeon).", "RPBE relaxation of the bulk, in our DFT code (1 atoms): 12 s on 16 vCPUs (AMD EPYC).", "RPBE single points of the bicrystal and the perfect crystal, in our DFT code (98 atoms): 724 s on 16 vCPUs (AMD EPYC).", "RPBE single point of the cleaved cell, in our DFT code (98 atoms): 678 s on 32 vCPUs (AMD EPYC)."]}